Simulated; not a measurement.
{"formula": "Rh3Sn2", "space_group": "P-3m1", "property": "Bader charges", "method": {"name": "r²SCAN, with Bader's analysis of the density", "program": "our DFT code", "known_error": "In our tests on over 100 crystals, our DFT code's and VASP's mean charges of an element differed by 0.01 e in the median, and by about 0.3 e at most, in perchlorates, where our DFT code's match a calculation with all the electrons."}, "notes": ["A Bader charge is not an oxidation state: in a salt it's usually smaller, and in an alloy it also counts how the atoms share the space.", "Our own script averages the atoms' charges, and gives any maximum of the density on a bond between two like atoms of a non-metal or metalloid to those atoms.", "Electrons between the atoms, as in an electride, count as an atom's unless the density has a maximum there.", "The values leave out spin–orbit coupling."], "structure": {"cell": {"a": 4.359, "c": 5.409}, "sites": [["Rh", "1a", 0, 0, 0], ["Rh", "2d", "1/3", "2/3", 0.3178], ["Sn", "2d", "1/3", "2/3", 0.7995]], "relaxed_in": "r²SCAN", "starting_structure": "a calculated one from the Open Quantum Materials Database"}, "values": {"mean_charges_e": {"Rh": -0.52, "Sn": 0.78}, "mean_basin_volumes_Å3": {"Rh": 19.1, "Sn": 15.9}}, "ground_state": {"method": "r²SCAN", "program": "our DFT code", "energy_above_hull_meV_per_atom": 72, "magnetic_order": "none"}, "run_times": {"this_property": ["Our DFT code, r²SCAN single point with Bader charges (5 atoms, 972 k-points): 21 s on 4 vCPUs (Intel Xeon)."]}}